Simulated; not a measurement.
{"formula": "Ag3Sc3ZrS8", "space_group": "R-3m", "property": "electronic permittivity and Born charges", "method": {"name": "HSE06 perturbation theory, with the ions held, on the structure from r²SCAN", "program": "dft", "known_error": "In our tests of HSE06 on 19 crystals without moments, the electronic permittivity was typically 2% from the measured one, and at worst 35% too low."}, "notes": ["The indices and the reflectance, at normal incidence, hold well below the gap and above the vibrations, and the polarisability is by Clausius and Mossotti's relation. A single permittivity is a mean over directions, and the single index and the reflectance follow from the mean electronic permittivity. The principal indices are listed lowest first, and the birefringence is their spread.", "Tensors have x along a and y in the plane of a and b, and a Born tensor is that of the atom at its site's listed position, with a row for each direction of the field. An element's sites are numbered in the structure's order.", "The structure's stability wasn't tested in HSE06.", "The remaining notes are on the crystal's structure and ground state.", "r²SCAN puts Cu's and Ag's filled d levels too high, so such a compound's gap is typically 0.6 to 1.1 eV too narrow, and can close."], "caution": "Some of these results are doubtful; see the notes after them.", "structure": {"cell": {"a": 7.498, "c": 19.042}, "sites": [["Ag", "9d", 0.5, 0, 0.5], ["Sc", "9e", 0.5, 0, 0], ["Zr", "3a", 0, 0, 0], ["S", "6c", 0, 0, 0.2582], ["S", "18h", 0.1661, 0.8339, 0.0746]], "relaxed_in": "r²SCAN", "starting_structure": "a calculated one from the Alexandria database"}, "values": {"electronic_permittivity": 6.91, "refractive_index": 2.63, "principal_refractive_indices": [2.493, 2.693, 2.693], "birefringence": 0.2, "reflectance_below_the_gap": 0.201, "electronic_polarisability_Å3_per_formula_unit": 48.9, "electronic_permittivity_tensor": [[7.25, 0, 0], [0, 7.25, 0], [0, 0, 6.22]], "born_charges_e": [{"site": "Ag", "mean": 1.47, "tensor": [[1.2, 0, 0], [0, 1.46, -0.07], [0, -0.06, 1.75]]}, {"site": "Sc", "mean": 3.8, "tensor": [[5.12, 0, 0], [0, 4.0, 0.43], [0, 0.41, 2.27]]}, {"site": "Zr", "mean": 4.97, "tensor": [[5.75, 0, 0], [0, 5.75, 0], [0, 0, 3.41]]}, {"site": "S1", "mean": -2.63, "tensor": [[-2.88, 0, 0], [0, -2.88, 0], [0, 0, -2.12]]}, {"site": "S2", "mean": -2.59, "tensor": [[-3.0, 0.09, 0.15], [0.09, -2.89, -0.09], [0.07, -0.04, -1.87]]}]}, "ground_state": {"method": "r²SCAN", "program": "dft", "energy_above_hull_meV_per_atom": 42, "magnetic_order": "none"}, "notes_on_the_results": {"notes": ["Those differ slightly, which adds to the error of any difference between the runs, and can by itself fail a check.", "The field's first k-mesh was too coarse, so HSE06's response is from a finer one.", "Where the gap without exact exchange is narrow or closed, as it is here, HSE06's electronic permittivity can be far off."]}, "run_times": {"this_property": ["HSE06 single point (15 atoms, 16 k-points): 13 s on 16 vCPUs (Intel Xeon).", "HSE06 DFPT permittivity and Born charges with their ground state (15 atoms, 16 k-points): 3.1 min on 16 vCPUs (AMD EPYC).", "r²SCAN DFPT permittivity and Born charges with their ground state (15 atoms, 16 k-points): 3.1 min on 4 vCPUs (Intel Xeon).", "r²SCAN DFPT permittivity and Born charges with their ground state (15 atoms, 4×4×4 k-mesh, further k-points of its own for the field's response): 34 s on 16 vCPUs (Intel Xeon).", "HSE06 DFPT permittivity and Born charges with their ground state (15 atoms, 4×4×4 k-mesh, further k-points of its own for the field's response): 96 s on 32 vCPUs (Intel Xeon).", "Together these used 2.1 vCPU-hours."]}}